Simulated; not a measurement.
{"formula": "Cu2CdGeS4", "space_group": "Pmn2_1", "property": "band gap's change with temperature", "method": {"name": "the non-adiabatic theory of Allen, Heine and Cardona, with r²SCAN's electrons and harmonic phonons from displaced atoms in a supercell, and a learned potential's thermal expansion", "program": "VASP 6.6.1, with our DFT code for the Born charges, the electronic permittivity and the expansion's effect on the gap; UPET 0.3.1 for the learned potentials; phonopy 4.13.0 to test the phonons; and our own scripts for the force constants, the longest polar waves, Fröhlich's estimate and the expansion", "known_error": "In our tests on tetrahedral group IV, III–V and II–VI semiconductors, 12 slopes near 300 K were typically 12% off measurement, mostly too gentle, and 15 zero-point shifts 40% off (most against the values in Miglio et al., arXiv:2011.12765), mostly too large in size, but other crystals may err far more: in LiH the method missed nearly all of the gap's measured fall from 0 to 300 K."}, "notes": ["Each shift, and each change of the cell, is from the static crystal, whose atoms are at rest. A band edge's shift is positive upward in energy. The edges' wave vectors are the ground state's, and a real or warm crystal may order its valleys otherwise. Excitons, spin–orbit coupling and the phonons' anharmonicity are left out.", "The thermal expansion is by the quasi-harmonic approximation to first order, in the learned potential PET-OMAD, on a structure that the potential relaxed and DFT didn't. Its strains are put on the cell that is given, and DFT gives their effect on the gap.", "Such potentials' expansions are typically 10 to 20% off measurement, and sometimes far more, and they often err on which axis expands more.", "The phonons were calculated in one supercell, of 64 atoms and with one wave vector for its electrons, and interpolated to a mesh of 10×12×12, with a correction for longer polar waves.", "The interpolation has the atoms' dipoles but not their quadrupoles, which overstates the piezoelectric coupling to sound, and can steepen the gap's fall by a few hundredths of a meV/K.", "The real gap of some compounds of Cu widens with warming. If this is such a crystal, even the slope's sign may be wrong. After our tests, and with our DFT code, this method gave PbTe +0.03 meV/K in all and −0.08 at a fixed lattice, against a measured +0.3 to +0.5 (quoted in arXiv:1809.02643).", "Fröhlich's binding, αħω, is what the field of the polar phonons alone would give a carrier at its band edge, and is only for comparison. Its mass is the square of the mean of √m over directions and over the edge's bands, a polar phonon's energy from the edge.", "The gap at 300 K is the ground state's gap plus the shift, so it has that gap's error.", "The remaining notes are on the crystal's structure and ground state.", "r²SCAN puts Cu's and Ag's filled d levels too high, so such a compound's gap is typically 0.6 to 1.1 eV too narrow, and can close."], "structure": {"cell": {"a": 7.698, "b": 6.536, "c": 6.294}, "sites": [["Cu", "4b", 0.2492, 0.172, 0], ["Cd", "2a", 0, 0.3423, 0.4983], ["Ge", "2a", 0, 0.6776, 0.9958], ["S", "2a", 0, 0.3451, 0.9027], ["S", "2a", 0, 0.7047, 0.3523], ["S", "4b", 0.2304, 0.8449, 0.8629]], "relaxed_in": "r²SCAN", "starting_structure": "a measured one from the Crystallography Open Database"}, "values": {"slope_at_300_K_meV_per_K": -0.28, "zero_point_shift_meV": -85, "shift_at_300_K_meV": -130, "change_from_0_to_300_K_meV": -45, "band_gap_at_300_K_in_r²SCAN_eV": 0.68, "by_vibrations_at_a_fixed_lattice": {"slope_at_300_K_meV_per_K": -0.16, "zero_point_shift_meV": -57, "shift_at_300_K_meV": -82}, "by_thermal_expansion": {"slope_at_300_K_meV_per_K": -0.12, "zero_point_shift_meV": -28, "shift_at_300_K_meV": -49}, "valence_edge_at_a_fixed_lattice": {"at": "Γ", "slope_at_300_K_meV_per_K": 0.0, "zero_point_shift_meV": 19, "shift_at_300_K_meV": 13}, "conduction_edge_at_a_fixed_lattice": {"at": "Γ", "slope_at_300_K_meV_per_K": -0.16, "zero_point_shift_meV": -38, "shift_at_300_K_meV": -69}, "frohlich_coupling": {"hole": 0.6, "electron": 0.26}, "frohlich_binding_meV": {"hole": 19, "electron": 8}, "frohlich_mass_m_e": {"hole": 0.9, "electron": 0.15}, "mean_electronic_permittivity": 7.8, "mean_static_permittivity": 10.3, "mean_polar_phonon_meV": 31, "mean_phonon_meV": 25, "rms_displacement_along_one_axis_pm": {"S": {"0 K": 5.0, "300 K": 9.6}, "Cu": {"0 K": 5.4, "300 K": 12.6}, "Ge": {"0 K": 4.1, "300 K": 8.7}, "Cd": {"0 K": 4.6, "300 K": 12.0}}, "volume_change_in_a_learned_potential_percent": {"0 K": 0.63, "300 K": 1.07}, "axes_change_at_300_K_in_a_learned_potential_percent": {"a": 0.49, "b": 0.06, "c": 0.52}}, "measured": ["The measured band gap is 2.05 eV, at 290 K, by optical absorption, on a single crystal, taken here to be of the form with space group Pmn2_1 (quoted by Berarma et al., Semiconductor Science and Technology, 2016).", "A measured gap includes the effects of vibrations and of spin–orbit coupling, which usually narrow it, and an optical one is lower again by the exciton's binding. Where the gap is indirect, a value that isn't said to be direct or indirect may be the lowest direct gap.", "Measured: band gap 2.05 eV (orthorhombic).", "Measured: band gap 2.05 eV (orthorhombic wurtzite-like, quoted from earlier experiment)."], "ground_state": {"method": "r²SCAN", "program": "our DFT code", "energy_above_hull_meV_per_atom": 0, "band_gap_eV": 0.81, "magnetic_order": "none"}, "notes_on_the_results": {"notes": ["A second learned potential, PET-MAD, gives its own expansion, likewise of a structure that it relaxed, which moves the gap by −27 meV at 0 K and −47 meV at 300 K, with a slope of −0.120 meV/K.", "Halving that mesh moves the shifts at 0 and 300 K by 9 and 4 meV, and the slope by 0.02 meV/K.", "In VASP's runs for the vibrations, the gap between the wave vectors of the ground state's edges is 0.81 eV before any shift."]}, "run_times": {"this_property": ["Our DFT code, r²SCAN single point, 8 runs (16 atoms): from 38 s (72 k-points) to 69 s (120 k-points) on 4 vCPUs, summing to 7.5 min.", "Our DFT code, r²SCAN DFPT permittivity and Born charges with their ground state (16 atoms, 72 k-points, 1,440-point k-mesh for the field's response in a reduced basis): 13 min on 16 vCPUs (Intel Xeon).", "The learned potential PET-OMAD, relaxation, and quasi-harmonic phonons in supercells (16-atom unit cell): 2.4 min on 4 vCPUs (Intel Xeon).", "Our DFT code, r²SCAN single point with band energies, 7 runs (16 atoms, 72 k-points, bands at 47 k-points): 22 to 48 s each on 16 vCPUs, summing to 3.5 min.", "The learned potential PET-MAD, relaxation, and quasi-harmonic phonons in supercells (16-atom unit cell): 3.4 min on 4 vCPUs (Intel Xeon)."]}}